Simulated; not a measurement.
{"material": "amorphous Ti₀.₇La₀.₃O₁.₅₉N₀.₁₈ on Si", "family": "amorphous insulators on silicon, germanium and other cubic channels", "design": {"channel": "Si", "host": "Ti", "guest": "La", "share": 0.3, "nitrogen": 0.1}, "what": "one cell of amorphous Ti₀.₇La₀.₃O₁.₅₉N₀.₁₈", "formula": "La11Ti26N7O58", "method": "Quenched from the melt with the learned potential PET-MAD, which also gave the vibrations, and relaxed with its cell in r²SCAN (our DFT code). The gap with vibrations is from one snapshot, so its difference from the gap at rest is noisy. A gap is at Γ. It passes over one filled level for every 20 anions, and up to as many empty ones that are spread over fewer than ten atoms. The number of empty levels that are passed over is 3 in r²SCAN, 3 in HSE06, and in dielectric-dependent PBE0 3 at rest and 2 in the snapshot. So those four gaps may not all end on the same level. With 2 empty levels passed over in each, and the same filled ones, the gaps would be 2.85, 3.87, 4.24 and 4.26 eV. Our DFT code is version 0.2.0, and VASP is version 6.6.1, in our patched build r10. PET-MAD gives forces in two ways, as the gradient of its energy and by a quicker direct prediction, which needn't agree with it. This cell was quenched with the gradient, and the glasses in the method's own check against measurements with the direct forces. The optical permittivity is from r²SCAN in VASP.", "check_against_measurements": {"summary": "This method failed its check, against internal photoemission from one group on 12 channels and photoemission from seven groups on silicon. Between channels, a change in the insulator's conduction edge over the channel's valence edge was 0.68 eV off (root mean square), where 0.5 was allowed and predicting no change gives 0.70. A change of insulator was 0.69 eV off for electrons, against 0.64, and 0.87 for holes, against 0.92. Without silica, both were about twice as far off as predicting no change. Against internal photoemission, the conduction edges of insulators other than silica lay 0.5 eV too low on silicon, on average, and 0.5 eV too high on germanium. Barriers for holes were 0.7 eV too high on average, and Al₂O₃'s and HfO₂'s on silicon 0.9 to 2.3 eV too high. Nine of the alloy channels weren't compared, SiGe among them. The channel's gap, which the barrier for electrons subtracts, is unchecked, as are the density, the permittivity and the bonds.", "properties": {}}, "caveats": ["By our own rule, a cell is partly crystallised if its cations' strongest Bragg peak is over half a perfect crystal's. Glassy ones have 0.15 to 0.4 of it, and some lie between.", "The hybrid's gaps of these glasses can miss those of real films by about 2 eV either way. Silica's is 9.9 eV against a measured 8.9 (Afanas'ev and Stesmans, 2000)."], "quench_ps": 14.4, "partly_crystallised": false, "density_g_cm3": 4.544, "optical_permittivity_zz": 4.922, "gap_ev": {"r2scan": 2.955, "hse06": 3.981, "dielectric_dependent_pbe0": 4.341, "dielectric_dependent_pbe0_with_vibrations": 4.26}, "cations": {"La": {"anions_around": 7.545, "median_bond_angstrom": 2.527}, "Ti": {"anions_around": 5.192, "median_bond_angstrom": 1.934}}, "largest_force_left_ev_angstrom": 0.044, "structure_from_learned_potential": {"lattice_angstrom": [[11.149, 0.0, 0.0], [0.0, 11.149, 0.0], [0.0, 0.0, 11.149]], "sites_fractional": [["La", 0.4731, 0.5686, 0.2249], ["La", 0.2468, 0.0291, 0.4581], ["O", 0.5869, 0.5793, 0.6518], ["Ti", 0.9266, 0.0231, 0.3929], ["Ti", 0.014, 0.4969, 0.2205], ["O", 0.8165, 0.7744, 0.5187], ["O", 0.4143, 0.1666, 0.4317], ["Ti", 0.1682, 0.6498, 0.3786], ["O", 0.8729, 0.4281, 0.9067], ["O", 0.8848, 0.5192, 0.1138], ["La", 0.74, 0.1015, 0.0996], ["N", 0.6801, 0.8177, 0.7142], ["O", 0.9154, 0.191, 0.3845], ["Ti", 0.0736, 0.2251, 0.3233], ["Ti", 0.3135, 0.8319, 0.2382], ["Ti", 0.2036, 0.3231, 0.0926], ["Ti", 0.3507, 0.1248, 0.1535], ["O", 0.7063, 0.6252, 0.2366], ["O", 0.3401, 0.3607, 0.5936], ["O", 0.7063, 0.3211, 0.7557], ["La", 0.6768, 0.522, 0.8825], ["O", 0.5234, 0.8925, 0.5366], ["O", 0.4673, 0.7914, 0.2169], ["O", 0.2085, 0.8408, 0.8562], ["O", 0.25, 0.8035, 0.402], ["O", 0.9412, 0.3769, 0.5666], ["O", 0.1168, 0.4763, 0.3622], ["N", 0.1509, 0.2596, 0.4762], ["La", 0.4136, 0.7055, 0.5741], ["O", 0.3327, 0.9949, 0.2679], ["Ti", 0.0396, 0.8647, 0.884], ["Ti", 0.0837, 0.299, 0.6321], ["N", 0.6078, 0.4536, 0.0914], ["Ti", 0.9145, 0.3341, 0.0353], ["Ti", 0.5905, 0.2331, 0.8137], ["O", 0.0265, 0.723, 0.9895], ["O", 0.347, 0.0678, 0.6305], ["O", 0.4548, 0.7327, 0.9817], ["N", 0.575, 0.3036, 0.5285], ["Ti", 0.0323, 0.1818, 0.8559], ["Ti", 0.2645, 0.4034, 0.4454], ["O", 0.6082, 0.0982, 0.7004], ["O", 0.9937, 0.7994, 0.7397], ["O", 0.512, 0.3908, 0.8811], ["Ti", 0.34, 0.7335, 0.866], ["O", 0.6194, 0.9477, 0.9182], ["O", 0.4255, 0.2272, 0.7677], ["O", 0.4253, 0.8588, 0.7619], ["O", 0.0872, 0.3183, 0.9522], ["O", 0.6475, 0.1348, 0.3317], ["Ti", 0.7387, 0.4684, 0.2093], ["O", 0.1751, 0.2206, 0.758], ["Ti", 0.5055, 0.337, 0.0441], ["Ti", 0.9186, 0.5083, 0.4774], ["O", 0.6544, 0.913, 0.1543], ["O", 0.2689, 0.5752, 0.4841], ["Ti", 0.4336, 0.2194, 0.5933], ["O", 0.1238, 0.4447, 0.7007], ["N", 0.2315, 0.2255, 0.2241], ["La", 0.3063, 0.0468, 0.8372], ["O", 0.6263, 0.4088, 0.3291], ["O", 0.5178, 0.6037, 0.429], ["O", 0.4833, 0.2202, 0.1812], ["O", 0.2133, 0.8269, 0.1094], ["O", 0.6049, 0.2022, 0.974], ["O", 0.0302, 0.9251, 0.5037], ["O", 0.0275, 0.3207, 0.1794], ["La", 0.7782, 0.2182, 0.5738], ["Ti", 0.5321, 0.8713, 0.0465], ["Ti", 0.5409, 0.253, 0.3582], ["Ti", 0.5619, 0.9317, 0.6931], ["O", 0.9582, 0.2015, 0.7108], ["O", 0.8545, 0.9461, 0.2708], ["O", 0.0863, 0.0302, 0.8808], ["O", 0.9011, 0.1808, 0.9699], ["N", 0.7612, 0.5347, 0.5103], ["O", 0.1339, 0.4972, 0.1041], ["O", 0.0282, 0.6557, 0.5008], ["O", 0.8847, 0.9056, 0.9483], ["O", 0.352, 0.4096, 0.0686], ["Ti", 0.7409, 0.8425, 0.8752], ["La", 0.0113, 0.5581, 0.835], ["La", 0.3096, 0.406, 0.8108], ["Ti", 0.9659, 0.7958, 0.571], ["O", 0.269, 0.6485, 0.2362], ["O", 0.2336, 0.6189, 0.9461], ["O", 0.799, 0.0203, 0.4987], ["O", 0.791, 0.3027, 0.1368], ["N", 0.7145, 0.7183, 0.9713], ["O", 0.8831, 0.4529, 0.3281], ["Ti", 0.7299, 0.669, 0.6315], ["La", 0.6533, 0.9235, 0.3735], ["O", 0.3833, 0.3964, 0.3457], ["O", 0.4168, 0.9856, 0.0457], ["La", 0.8445, 0.7523, 0.1339], ["O", 0.3542, 0.6178, 0.7528], ["Ti", 0.1633, 0.6695, 0.0854], ["Ti", 0.6062, 0.4798, 0.4972], ["O", 0.8322, 0.6112, 0.7393], ["O", 0.0843, 0.0628, 0.3206], ["O", 0.0403, 0.6657, 0.2409], ["O", 0.294, 0.1927, 0.0061]]}, "structure_after_r2scan": {"lattice_angstrom": [[11.377, -0.066, 0.037], [-0.066, 10.914, -0.019], [0.037, -0.019, 11.179]], "sites_fractional": [["La", 0.4753, 0.5721, 0.2244], ["La", 0.235, 0.0302, 0.4573], ["O", 0.5844, 0.5776, 0.6489], ["Ti", 0.9229, 0.027, 0.3917], ["Ti", 0.0137, 0.4975, 0.2229], ["O", 0.8182, 0.7673, 0.517], ["O", 0.4052, 0.1684, 0.4282], ["Ti", 0.1677, 0.6489, 0.3788], ["O", 0.8653, 0.4273, 0.9101], ["O", 0.8876, 0.5182, 0.1172], ["La", 0.7421, 0.0915, 0.0896], ["N", 0.6864, 0.8125, 0.7201], ["O", 0.9146, 0.1974, 0.3861], ["Ti", 0.0706, 0.2311, 0.3247], ["Ti", 0.3119, 0.8316, 0.2393], ["Ti", 0.2015, 0.3283, 0.092], ["Ti", 0.3429, 0.129, 0.1555], ["O", 0.7083, 0.6267, 0.2353], ["O", 0.3355, 0.3626, 0.5914], ["O", 0.7009, 0.3226, 0.7544], ["La", 0.676, 0.5193, 0.8755], ["O", 0.5318, 0.8857, 0.5407], ["O", 0.4646, 0.7973, 0.2193], ["O", 0.2099, 0.8373, 0.8502], ["O", 0.2472, 0.8048, 0.4035], ["O", 0.9441, 0.3797, 0.5655], ["O", 0.1235, 0.4706, 0.3541], ["N", 0.1487, 0.2584, 0.4784], ["La", 0.4128, 0.7038, 0.573], ["O", 0.3207, 0.9995, 0.2663], ["Ti", 0.0436, 0.8658, 0.8849], ["Ti", 0.0845, 0.3025, 0.633], ["N", 0.6085, 0.453, 0.0916], ["Ti", 0.9114, 0.3336, 0.0377], ["Ti", 0.5862, 0.2311, 0.8129], ["O", 0.0344, 0.7228, 0.99], ["O", 0.3395, 0.0652, 0.6262], ["O", 0.4609, 0.7327, 0.9819], ["N", 0.5692, 0.2981, 0.5286], ["Ti", 0.035, 0.1861, 0.8563], ["Ti", 0.2664, 0.4006, 0.4377], ["O", 0.6156, 0.0907, 0.712], ["O", 0.991, 0.8034, 0.7417], ["O", 0.5082, 0.3912, 0.8819], ["Ti", 0.3434, 0.7336, 0.868], ["O", 0.6333, 0.9437, 0.9318], ["O", 0.4258, 0.225, 0.7634], ["O", 0.4312, 0.8619, 0.7682], ["O", 0.0839, 0.3286, 0.9471], ["O", 0.6376, 0.1269, 0.3301], ["Ti", 0.737, 0.4665, 0.2088], ["O", 0.1754, 0.2218, 0.7567], ["Ti", 0.5043, 0.3376, 0.0435], ["Ti", 0.911, 0.5143, 0.4831], ["O", 0.6547, 0.9071, 0.1579], ["O", 0.2673, 0.573, 0.4823], ["Ti", 0.424, 0.2209, 0.5893], ["O", 0.1237, 0.4505, 0.7035], ["N", 0.2298, 0.2378, 0.2281], ["La", 0.3033, 0.0458, 0.8335], ["O", 0.6282, 0.4045, 0.3287], ["O", 0.5209, 0.6102, 0.4273], ["O", 0.4761, 0.2222, 0.1813], ["O", 0.2229, 0.8295, 0.1049], ["O", 0.6024, 0.2017, 0.9731], ["O", 0.0241, 0.9289, 0.5036], ["O", 0.0241, 0.3195, 0.1762], ["La", 0.7788, 0.225, 0.575], ["Ti", 0.5296, 0.8743, 0.0512], ["Ti", 0.5366, 0.2475, 0.3564], ["Ti", 0.5688, 0.9258, 0.6959], ["O", 0.96, 0.205, 0.7132], ["O", 0.8533, 0.9471, 0.2694], ["O", 0.0903, 0.0312, 0.8835], ["O", 0.9047, 0.1781, 0.9691], ["N", 0.754, 0.521, 0.5111], ["O", 0.1343, 0.4989, 0.1046], ["O", 0.03, 0.6579, 0.5001], ["O", 0.8915, 0.9076, 0.9543], ["O", 0.3524, 0.4109, 0.0684], ["Ti", 0.7526, 0.8411, 0.8782], ["La", 0.0058, 0.555, 0.8392], ["La", 0.307, 0.4085, 0.813], ["Ti", 0.9635, 0.7962, 0.5728], ["O", 0.2696, 0.6491, 0.236], ["O", 0.2401, 0.6164, 0.9463], ["O", 0.7979, 0.022, 0.4981], ["O", 0.7891, 0.2987, 0.1371], ["N", 0.7383, 0.7079, 0.9654], ["O", 0.8862, 0.4603, 0.3317], ["Ti", 0.7285, 0.6658, 0.6297], ["La", 0.6569, 0.915, 0.3722], ["O", 0.3923, 0.4021, 0.3478], ["O", 0.4209, 0.9916, 0.0446], ["La", 0.8528, 0.7515, 0.1346], ["O", 0.36, 0.6175, 0.7542], ["Ti", 0.168, 0.6695, 0.0835], ["Ti", 0.6, 0.4764, 0.4953], ["O", 0.8371, 0.6047, 0.7249], ["O", 0.0783, 0.0665, 0.3177], ["O", 0.0444, 0.6687, 0.2424], ["O", 0.2813, 0.1909, 0.0087]]}, "run_times": ["r²SCAN and HSE06 on the channel's crystal in our DFT code (8 atoms): 26 s on 16 vCPUs (Intel Xeon).", "melt and quench of the insulator on the channel with PET-MAD, 10 runs (214 atoms): 973 to 1,450 s each on 16 vCPUs (AMD EPYC, Intel Xeon).", "r²SCAN relaxation of the stack in our DFT code, 10 runs (214 atoms): 121 to 235 s each on 16 vCPUs (AMD EPYC, Intel Xeon).", "melt, quench and vibrations of the glass with PET-MAD, on its energy's gradient, 6 runs (102 atoms): 3,514 to 3,897 s each on 4 vCPUs (AMD EPYC).", "r²SCAN relaxation of the glass in our DFT code, 6 runs (102 atoms): 158 to 529 s each on 16 vCPUs (AMD EPYC).", "levels of the glass in our DFT code, once with HSE06 and twice with dielectric-dependent PBE0, 6 runs (102 atoms): 298 to 907 s each on 16 vCPUs (AMD EPYC, Intel Xeon)."]}